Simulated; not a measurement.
{"formula": "Ba2Sr3Mg4", "space_group": "P-3m1", "property": "electric field gradients and quadrupole couplings", "method": {"name": "r²SCAN", "program": "dft", "known_error": "In our tests on 74 crystals, none a known magnet or with a U, 83 quadrupole couplings lay typically 10% from the measured ones, but small ones can be far off, and in four salts with nearly degenerate d orbitals Fe's Mössbauer splittings were mostly 1.6 to 3 times too large."}, "notes": ["The gradients are for atoms at rest. Vzz is the tensor's principal value of largest size. A coupling is the size of eQVzz/h, for the isotope's tabulated quadrupole moment Q (Stone, IAEA, INDC(NDS)-0833, 2021). A site's number counts its element's sites in the structure's order.", "The gradients are those of the magnetic state, whose order, uneven filling of the orbitals or slight distortion can give a site a gradient or an asymmetry that the structure's symmetry forbids. Where it makes a site's atoms differ, the largest is given. An NQR line leaves out the hyperfine field of that order, which would split it."], "caution": "Some of these results are doubtful; see the notes after them.", "structure": {"cell": {"a": 6.134, "c": 11.464}, "sites": [["Ba", "2d", "1/3", "2/3", 0.2113], ["Sr", "1a", 0, 0, 0], ["Sr", "2d", "1/3", "2/3", 0.5843], ["Mg", "2c", 0, 0, 0.3616], ["Mg", "2d", "1/3", "2/3", 0.9029]], "relaxed_in": "r²SCAN", "starting_structure": "a calculated one from the Alexandria database"}, "values": {"sites": {"Ba": {"Vzz_1e21_V_per_m2": 1.48, "asymmetry": 0.0, "isotope": "137Ba", "quadrupole_coupling_size_MHz": 8.47, "highest_NQR_line_MHz": 4.24}, "Sr1": {"Vzz_1e21_V_per_m2": 2.41, "asymmetry": 0.0, "isotope": "87Sr", "quadrupole_coupling_size_MHz": 17.8, "highest_NQR_line_MHz": 2.97}, "Sr2": {"Vzz_1e21_V_per_m2": -0.29, "asymmetry": 0.0, "isotope": "87Sr", "quadrupole_coupling_size_MHz": 2.14, "highest_NQR_line_MHz": 0.357}, "Mg1": {"Vzz_1e21_V_per_m2": 0.04, "asymmetry": 0.0, "Vzz_axis": "along c (towards a neighbouring Mg)", "isotope": "25Mg", "quadrupole_coupling_size_MHz": 0.207, "highest_NQR_line_MHz": 0.062}, "Mg2": {"Vzz_1e21_V_per_m2": 0.39, "asymmetry": 0.0, "Vzz_axis": "along c (along its bonds to Ba and Sr)", "isotope": "25Mg", "quadrupole_coupling_size_MHz": 1.87, "highest_NQR_line_MHz": 0.56}}}, "ground_state": {"method": "r²SCAN", "program": "dft", "energy_above_hull_meV_per_atom": 69, "magnetic_order": "ferromagnetic", "kind_of_order_is_decided_in_this_method": false}, "notes_on_the_results": {"notes": ["At Ba, Sr1 and Sr2, a coarser mesh of k-points may change the gradient by up to a quarter, or by 0.04 × 10²¹ V/m² where it is small.", "The remaining notes are on the crystal's structure and ground state.", "The magnetic order is undecided, since a rougher run with opposed spins, which are slight within the atomic spheres, ended near or below parallel spins and wasn't followed up. DFT often gives a metal weak moments that the real one lacks, so this one's may not be real."]}, "run_times": {"this_property": ["r²SCAN single point with electric field gradients, 2 runs (9 atoms, spin-polarised): 30 s (576 k-points) and 71 s (1,344 k-points) on 16 vCPUs (AMD EPYC)."]}}